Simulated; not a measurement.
{"material": "amorphous SiO₂/largely crystalline HfO₂ with an oxide layer of 75% Ho and 25% Ba", "family": "dipole layers between amorphous silica and largely crystalline hafnia", "design": {"dopant": "Ba", "codopant": "Ho", "share": 75}, "added_cations_1e14_per_cm2": {"Ba": 1.81, "Ho": 5.44}, "method": "Learned potentials made this structure. NEP89 quenched the two films, and PET-MAD relaxed them, and then, with every mass set to 25 u, melted the middle of the stack at 5000 K, held it at 3200 K for 4.5 ps, cooled it to 1400 K in 9 ps and then to 100 K, and relaxed it. r²SCAN in our DFT code at 500 eV (PAW, Γ point, dipole correction) then relaxed it for up to 12 steps, towards 0.12 eV/Å. Atoms tagged 0 stayed where the potentials put them, and those tagged 2 moved as one body. The undoped stacks' and crystalline oxides' values were calculated beforehand in our DFT code, with the same PAW files. A threshold shift is the vacuum step of a blank, which is the same stack with a layer of HfO₂, less this stack's. The learned potential is poor for open 4f shells, so it melted Y in place of Ho, and only the DFT relaxation tells the two apart. There Ho is trivalent, with its 4f electrons held in the core, so their levels are left out of the gap.", "check_against_measurements": "This method missed its check: for six elements, differences between mean shifts were 0.32 V off, where 0.25 was allowed and predicting no change gives 0.44. That supports a large change's direction, and not its size. The other quantities are unchecked. No measured shift was compared for Ba. No measured shift was compared for Ho.", "limits": "There is no silicon channel, gate metal or fixed charge, and the layer was put at the interface by hand. The potentials have no explicit long-range electrostatics. PET-MAD's energies favour large dipoles more than r²SCAN's do, so it probably exaggerates differences between layers. The slab's free faces can set its gap. The melt's height is fixed by an assumed volume for each oxide, which the added thickness mostly repeats.", "note": "This is one small glass. Its step scatters from glass to glass by 0.6 to 1.2 V, depending on the layer, so only the mean of many is a prediction. A state's shares are as our DFT code divides it among the atoms, and another division would give other shares.", "caution": "Some of these results are doubtful; see the notes after them.", "zero_of_the_shifts": "The blank only adds HfO₂ to HfO₂, which should shift nothing, yet its vacuum step lies 0.26 ± 0.05 V from that of the stack with no layer, for an unknown cause. So the zero of these shifts is unsure by about that much, and those from the blank were mostly more negative than the measured ones.", "threshold_shift_of_all_cells_V": {"mean": -0.553, "standard_error": 0.078, "cells": 128, "mean_from_the_stack_with_no_layer": -0.289}, "r2SCAN": {"vacuum_step_hafnia_less_silica_eV": -0.826, "slab_gap_eV": 4.069, "highest_filled_state_shares": {"O": 0.91, "Si": 0.05, "Hf": 0.0, "Ho": 0.0, "Ba": 0.04}, "lowest_empty_state_shares": {"O": 0.5, "Si": 0.01, "Hf": 0.46, "Ho": 0.03, "Ba": 0.01}, "threshold_shift_V": -0.723, "largest_force_left_eV_per_angstrom": 0.06, "dopants": {"Ba": {"effective_coordination_number": 5.95, "oxygen_bond_angstrom": 2.708, "share_of_its_oxygens_on_Si": 0.38, "share_of_its_oxygens_on_Hf": 0.69}, "Ho": {"effective_coordination_number": 5.05, "oxygen_bond_angstrom": 2.237, "share_of_its_oxygens_on_Si": 0.5, "share_of_its_oxygens_on_Hf": 0.46}}, "Si_O_Si_bridges": 42, "oxygens_on_one_Si": 12, "O_O_bonds": 0}, "structure_from_the_learned_potentials": {"cell_angstrom": [10.5, 10.5, 30.0], "elements": "O O Si O O O O O O O Si O O O Si Si O O Si Si O O Si Si O O Si O Si Si O Si Si Si Si Si O Si Si O Si O Si O O O O O Si O O O O O O Si O O O O O O O Si O O Si O O O O O Hf O O Hf O O O O O Hf Hf Hf O Hf O O O O Hf O O O Hf O O Hf Hf O O O O O O O Hf O O O Hf Hf Hf O O O O O O O O Hf O O O Hf Hf Hf O Hf O Hf O O Hf O O O O Hf Hf Hf O O Ho O Ba O O O O O Ho O Ho O O Ba Ho O O Ho Ho", "tags": "0101110100101101000010010111110001110000000001010000111101111101111110002112122122111122222122111122112112122111211221212211211212222112112212211111111111111111111", "positions_angstrom": [[8.918, 8.432, 8.659], [2.538, 1.236, 12.189], [9.775, 1.052, 7.425], [7.738, 10.083, 10.394], [2.969, 9.307, 12.582], [5.592, 0.768, 11.51], [4.837, 8.443, 8.257], [10.114, 6.505, 13.068], [6.283, 1.078, 8.872], [0.777, 1.049, 6.838], [7.162, 6.977, 13.903], [5.702, 6.305, 5.828], [1.189, 10.168, 10.632], [5.051, 6.688, 10.3], [7.134, 6.383, 6.7], [2.651, 10.273, 11.35], [3.78, 4.45, 5.573], [2.109, 9.531, 5.713], [1.842, 8.138, 6.554], [5.511, 2.351, 8.227], [9.664, 8.528, 11.264], [2.535, 3.349, 7.527], [4.111, 5.93, 6.224], [8.145, 3.809, 10.762], [6.579, 3.515, 8.004], [6.403, 7.236, 15.262], [0.577, 1.091, 10.155], [3.939, 4.906, 12.175], [9.717, 8.112, 12.818], [8.464, 8.666, 10.189], [4.159, 5.885, 7.848], [8.142, 3.76, 7.726], [2.794, 3.078, 9.096], [1.206, 2.186, 12.646], [2.441, 4.817, 11.573], [9.371, 5.065, 13.378], [8.94, 2.442, 7.125], [2.239, 0.499, 6.411], [9.228, 8.556, 7.068], [8.087, 7.658, 6.299], [5.133, 6.892, 8.691], [8.111, 5.044, 6.701], [3.501, 2.99, 6.262], [4.367, 2.756, 9.296], [4.866, 2.257, 6.752], [0.08, 1.844, 11.506], [2.849, 6.98, 5.905], [6.857, 4.821, 11.032], [3.508, 9.333, 8.586], [3.264, 0.193, 7.692], [6.653, 6.576, 8.243], [2.259, 8.384, 8.123], [7.528, 7.401, 10.601], [1.896, 6.319, 11.627], [1.63, 3.728, 12.52], [5.192, 0.944, 15.681], [0.204, 7.961, 6.611], [2.383, 4.309, 10.024], [7.606, 2.289, 10.871], [6.032, 6.838, 12.653], [5.616, 9.933, 15.853], [0.83, 1.729, 14.165], [8.663, 4.085, 9.237], [6.748, 0.884, 10.461], [3.627, 9.754, 10.141], [9.163, 4.206, 11.988], [6.451, 6.371, 11.131], [1.851, 1.848, 9.519], [10.208, 4.465, 14.623], [9.102, 10.183, 6.816], [2.8, 1.732, 5.48], [9.939, 0.973, 9.045], [10.291, 7.967, 24.093], [5.002, 10.42, 20.861], [8.552, 4.629, 20.626], [6.79, 2.719, 24.096], [1.539, 5.189, 20.728], [1.543, 4.013, 24.468], [3.29, 1.244, 22.706], [5.108, 1.712, 17.175], [10.289, 9.219, 22.51], [3.29, 2.718, 24.094], [4.889, 1.18, 19.135], [0.036, 9.046, 17.256], [0.676, 0.854, 17.433], [5.011, 6.525, 19.251], [8.541, 1.574, 24.52], [3.29, 6.495, 22.708], [6.792, 6.494, 22.708], [8.539, 9.262, 24.468], [8.541, 5.382, 22.995], [3.158, 2.374, 18.854], [10.291, 6.497, 22.704], [1.539, 1.572, 24.518], [1.595, 1.153, 19.244], [8.52, 3.189, 16.748], [3.309, 10.374, 18.843], [10.456, 3.791, 20.373], [3.291, 7.968, 24.095], [5.04, 1.572, 24.519], [6.337, 4.825, 18.567], [5.037, 7.914, 20.725], [10.29, 1.245, 22.707], [9.575, 7.718, 16.182], [6.979, 2.296, 18.989], [5.041, 6.822, 24.52], [6.502, 3.218, 16.784], [6.79, 9.218, 22.511], [10.29, 3.969, 22.513], [7.103, 7.575, 19.165], [6.671, 9.064, 20.413], [8.397, 0.849, 19.006], [6.792, 7.967, 24.095], [2.026, 5.994, 16.677], [5.021, 7.447, 17.515], [5.036, 4.013, 24.468], [8.537, 4.014, 24.47], [3.532, 5.076, 18.801], [6.791, 1.245, 22.708], [9.963, 1.964, 19.562], [8.543, 6.822, 24.52], [5.04, 0.132, 22.995], [8.286, 10.399, 20.722], [0.308, 4.478, 18.47], [3.29, 3.968, 22.51], [3.285, 3.786, 20.366], [6.646, 3.876, 20.331], [1.539, 0.132, 22.992], [5.091, 5.145, 20.894], [5.04, 5.382, 22.996], [5.04, 9.262, 24.468], [8.539, 0.133, 22.995], [6.79, 3.967, 22.512], [1.627, 10.313, 20.778], [3.295, 9.124, 20.426], [1.538, 9.263, 24.466], [8.742, 10.006, 17.585], [1.577, 8.943, 16.03], [3.29, 9.217, 22.511], [10.29, 2.718, 24.096], [1.684, 6.106, 18.634], [1.54, 5.383, 22.996], [1.539, 6.822, 24.52], [5.48, 4.476, 15.775], [10.491, 2.829, 16.156], [1.597, 2.626, 20.723], [8.7, 5.891, 17.84], [8.191, 8.153, 13.446], [6.396, 1.933, 15.149], [6.421, 10.232, 18.748], [0.338, 7.637, 18.609], [3.115, 7.064, 14.364], [1.005, 6.985, 14.969], [4.999, 2.626, 20.574], [6.818, 8.702, 16.978], [2.984, 7.462, 19.425], [7.873, 5.506, 13.873], [5.155, 2.769, 12.934], [3.671, 7.214, 12.353], [3.824, 1.099, 14.855], [0.348, 8.868, 13.645], [2.118, 10.282, 14.442], [4.262, 6.216, 15.957]]}, "structure_after_r2SCAN": {"cell_angstrom": [10.5, 10.5, 30.0], "elements": "O O Si O O O O O O O Si O O O Si Si O O Si Si O O Si Si O O Si O Si Si O Si Si Si Si Si O Si Si O Si O Si O O O O O Si O O O O O O Si O O O O O O O Si O O Si O O O O O Hf O O Hf O O O O O Hf Hf Hf O Hf O O O O Hf O O O Hf O O Hf Hf O O O O O O O Hf O O O Hf Hf Hf O O O O O O O O Hf O O O Hf Hf Hf O Hf O Hf O O Hf O O O O Hf Hf Hf O O Ho O Ba O O O O O Ho O Ho O O Ba Ho O O Ho Ho", "tags": "0101110100101101000010010111110001110000000001010000111101111101111110002112122122111122222122111122112112122111211221212211211212222112112212211111111111111111111", "positions_angstrom": [[8.918, 8.432, 8.659], [2.57, 1.132, 12.137], [9.775, 1.052, 7.425], [7.689, 10.007, 10.368], [2.819, 9.164, 12.592], [5.577, 0.708, 11.484], [4.837, 8.443, 8.257], [10.05, 6.38, 12.951], [6.283, 1.078, 8.872], [0.777, 1.049, 6.838], [7.153, 6.737, 13.864], [5.702, 6.305, 5.828], [1.173, 10.114, 10.574], [5.057, 6.656, 10.29], [7.134, 6.383, 6.7], [2.604, 10.158, 11.362], [3.78, 4.45, 5.573], [2.109, 9.531, 5.713], [1.842, 8.138, 6.554], [5.511, 2.351, 8.227], [9.613, 8.505, 11.305], [2.535, 3.349, 7.527], [4.111, 5.93, 6.224], [8.139, 3.73, 10.733], [6.579, 3.515, 8.004], [6.407, 6.797, 15.252], [0.599, 1.065, 10.139], [4.019, 4.856, 12.093], [9.649, 7.996, 12.836], [8.445, 8.608, 10.193], [4.159, 5.885, 7.848], [8.142, 3.76, 7.726], [2.794, 3.078, 9.096], [1.274, 2.068, 12.65], [2.492, 4.738, 11.603], [9.386, 4.916, 13.295], [8.94, 2.442, 7.125], [2.239, 0.499, 6.411], [9.228, 8.556, 7.068], [8.087, 7.658, 6.299], [5.133, 6.892, 8.691], [8.111, 5.044, 6.701], [3.501, 2.99, 6.262], [4.367, 2.756, 9.296], [4.866, 2.257, 6.752], [0.129, 1.788, 11.516], [2.849, 6.98, 5.905], [6.852, 4.734, 11.002], [3.508, 9.333, 8.586], [3.264, 0.193, 7.692], [6.653, 6.576, 8.243], [2.259, 8.384, 8.123], [7.555, 7.298, 10.587], [1.896, 6.211, 11.804], [1.779, 3.594, 12.564], [5.186, 0.535, 15.458], [0.204, 7.961, 6.611], [2.357, 4.298, 10.035], [7.626, 2.21, 10.837], [6.03, 6.715, 12.625], [5.607, 9.52, 15.59], [0.878, 1.588, 14.149], [8.663, 4.085, 9.237], [6.74, 0.831, 10.45], [3.61, 9.663, 10.164], [9.214, 4.076, 11.908], [6.454, 6.281, 11.1], [1.862, 1.834, 9.501], [10.264, 4.336, 14.514], [9.102, 10.183, 6.816], [2.8, 1.732, 5.48], [9.939, 0.973, 9.045], [10.183, 7.425, 23.838], [4.892, 9.914, 20.611], [8.474, 4.128, 20.378], [6.682, 2.177, 23.84], [1.427, 4.665, 20.436], [1.436, 3.471, 24.212], [3.183, 0.702, 22.451], [5.109, 1.262, 16.972], [10.181, 8.677, 22.254], [3.183, 2.176, 23.838], [4.792, 0.688, 18.889], [-0.026, 8.509, 17.037], [0.676, 0.512, 17.097], [4.916, 6.039, 19.032], [8.433, 1.032, 24.265], [3.183, 5.953, 22.453], [6.684, 5.952, 22.452], [8.431, 8.72, 24.212], [8.433, 4.84, 22.74], [3.076, 1.889, 18.592], [10.184, 5.955, 22.449], [1.432, 1.03, 24.263], [1.515, 0.67, 18.96], [8.474, 2.926, 16.483], [3.229, 9.882, 18.583], [10.365, 3.278, 20.106], [3.183, 7.426, 23.84], [4.932, 1.03, 24.264], [6.255, 4.355, 18.322], [4.926, 7.419, 20.494], [10.182, 0.703, 22.452], [9.642, 7.211, 15.899], [6.97, 1.832, 18.764], [4.933, 6.28, 24.264], [6.478, 2.809, 16.567], [6.682, 8.676, 22.256], [10.182, 3.427, 22.258], [7.007, 7.085, 18.95], [6.563, 8.561, 20.192], [8.313, 0.326, 18.802], [6.684, 7.425, 23.839], [2.004, 5.517, 16.406], [4.886, 7.05, 17.35], [4.928, 3.471, 24.213], [8.429, 3.472, 24.214], [3.46, 4.575, 18.538], [6.683, 0.703, 22.453], [9.882, 1.455, 19.287], [8.435, 6.28, 24.265], [4.933, -0.41, 22.74], [8.197, 9.88, 20.506], [0.256, 3.925, 18.135], [3.182, 3.426, 22.255], [3.201, 3.283, 20.107], [6.57, 3.385, 20.073], [1.431, -0.41, 22.737], [4.989, 4.634, 20.645], [4.932, 4.84, 22.74], [4.932, 8.72, 24.213], [8.431, -0.409, 22.74], [6.682, 3.425, 22.257], [1.516, 9.8, 20.496], [3.184, 8.625, 20.17], [1.431, 8.721, 24.211], [8.691, 9.474, 17.406], [1.603, 8.498, 15.95], [3.183, 8.675, 22.255], [10.183, 2.176, 23.84], [1.617, 5.591, 18.357], [1.432, 4.841, 22.74], [1.431, 6.28, 24.265], [5.438, 4.033, 15.52], [10.515, 2.65, 16.088], [1.505, 2.118, 20.454], [8.614, 5.475, 17.559], [8.133, 7.977, 13.484], [6.4, 1.517, 14.949], [6.342, 9.763, 18.538], [0.226, 7.076, 18.375], [3.23, 6.85, 14.295], [1.095, 6.643, 14.719], [4.922, 2.13, 20.306], [6.672, 8.295, 16.84], [2.863, 6.943, 19.215], [7.87, 5.28, 13.763], [5.082, 2.645, 12.94], [3.716, 7.161, 12.325], [3.79, 0.754, 14.71], [0.278, 8.726, 13.68], [1.976, 10.063, 14.517], [4.23, 5.778, 15.796]]}, "notes_on_the_results": {"known_limit": "Where our DFT code holds a lanthanide's 4f shell in the core, it uses pslibrary's PAW files with an added f projector. That projector was set by agreement with VASP, so a repeat in VASP isn't wholly independent. "}, "run_times": ["melt and quench of 2 cells with the learned potential PET-MAD, 64 runs (163 atoms): 2,783 to 5,676 s each on 4 vCPUs (AMD EPYC, Intel Xeon).", "r²SCAN relaxation in our DFT code, 128 runs (163 atoms): 131 to 1,271 s each on 16 vCPUs (AMD EPYC, Intel Xeon).", "HSE06 single point in our DFT code, 4 runs (163 atoms): 660 to 1,453 s each on 16 vCPUs (Intel Xeon)."]}